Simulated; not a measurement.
{"formula": "Ti2Sn", "space_group": "Pnma", "property": "magnetic ordering temperature, exchange couplings and magnons", "method": {"name": "r²SCAN linear response, with a classical Monte Carlo", "program": "The DFT code and UppASD 6.0.2"}, "notes": ["The spins are turned slightly, with all the electrons free to relax, and the energy is mapped on E = −Σ J e·e over pairs of unit vectors, so a positive J favours parallel spins.", "The response is on a k-mesh of 432 points, with 132 empty bands and a smearing of 0.1 eV.", "The model leaves out anisotropy, which can hold a collinear order against a small gain.", "The Curie–Weiss temperature is much rougher than an ordering temperature, and can have the wrong sign where couplings compete.", "A coupling's neighbours are the number of such pairs that an atom of its first site has, on average.", "An element's sites are numbered as they come in the structure.", "The values leave out spin–orbit coupling.", "The remaining notes are on the crystal's structure and ground state.", "r²SCAN can give a metal moments that are too large, or that the real one lacks, and can choose the wrong order."], "caution": "Some of these results are doubtful; see the notes after them.", "values": {"neel_temperature_K": null, "mean_field_temperature_K": null, "curie_weiss_temperature_K": 37, "model_keeps_the_order": false, "magnon_bandwidth_meV": null, "mean_spins_with_what_they_induce_μB": {"Ti1": 0.69, "Ti2": 0.77}, "chief_couplings": [{"pair": "Ti2–Ti2", "distance_Å": 2.89, "neighbours": 2, "spins": "opposed", "J_meV": 18.2}, {"pair": "Ti1–Ti2", "distance_Å": 2.91, "neighbours": 1, "spins": "parallel", "J_meV": -7.3}, {"pair": "Ti1–Ti2", "distance_Å": 2.96, "neighbours": 2, "spins": "parallel", "J_meV": 15.2}, {"pair": "Ti1–Ti2", "distance_Å": 3.32, "neighbours": 1, "spins": "opposed", "J_meV": -4.4}, {"pair": "Ti1–Ti2", "distance_Å": 3.56, "neighbours": 1, "spins": "opposed", "J_meV": -16.0}, {"pair": "Ti1–Ti2", "distance_Å": 3.62, "neighbours": 2, "spins": "opposed", "J_meV": -5.3}, {"pair": "Ti1–Ti1", "distance_Å": 2.95, "neighbours": 2, "spins": "opposed", "J_meV": -14.2}]}, "structure": {"cell": {"a": 5.614, "b": 4.556, "c": 8.664}, "sites": [["Ti", "4c", 0.1256, 0.25, 0.1968], ["Ti", "4c", 0.1508, 0.25, 0.5325], ["Sn", "4c", 0.1696, 0.25, 0.8644]], "relaxed_in": "r²SCAN", "starting_structure": "a calculated one from the Alexandria database"}, "ground_state": {"method": "r²SCAN", "program": "dft", "energy_above_hull_meV_per_atom": 0, "magnetic_order": "antiferromagnetic", "kind_of_order_is_decided_in_this_method": false}, "notes_on_the_results": {"notes": ["With all its spins parallel, the crystal lies 2.4 meV per spin above this order in r²SCAN, which is far less than in the model. So its spins don't follow the model, and none of these values can be relied on.", "In this calculation it is a metal.", "All of one atom's couplings add up to: Ti1 +84.2, Ti2 +30.0 meV. In such a sum each counts as positive where it favours this order. The model fades them out between 7 and 14 Å, and each sum is of the faded ones, though the chief couplings are given whole. In the model, parallel spins lie 26 meV per spin above this order, with the structure held.", "Cooled in UppASD, the model ends in a spiral or canted state, 3.6 meV per spin below this order. That gain is 11.2% of the cooled state's energy. In that state the Ti2–Ti2 pairs at 2.89 Å that are opposed in this order have a mean cosine of +0.29, and the Ti1–Ti2 pairs at 2.96 Å that are parallel in this order have a mean cosine of +0.60.", "In a classical Monte Carlo (UppASD) the cooled state orders at 137 K, against 253 K in mean field. Since that state isn't the collinear order that was calculated, neither of its temperatures is given as a value. Couplings from small turns may not hold so far from the calculated order, so they suggest only that turning some spins would lower it. Moments this small change their size as they turn, which the model leaves out, so the temperatures may be wrong by a factor of two or more.", "The remaining notes are on the crystal's structure and ground state.", "The magnetic order is undecided, since the lowest states are too close to rank with confidence."]}, "run_times": {"this_property": ["r²SCAN single point (12 atoms, 72 k-points, spin-polarised, light settings): 24 s on 4 vCPUs (Intel Xeon).", "r²SCAN single point with exchange couplings (12 atoms, 432 k-points, spin-polarised): 53 min on 16 vCPUs (AMD EPYC).", "UppASD, classical Heisenberg Monte Carlo temperature scan with the model's ground state (8 spins and 1,652 couplings per cell, supercells of some thousands of spins): 73 s on 16 vCPUs (AMD EPYC).", "Together these used 15 vCPU-hours."]}}